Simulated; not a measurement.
{"formula": "Sc3NiIr2", "space_group": "Cmmm", "property": "plasma frequency and Fermi velocity", "method": {"name": "r²SCAN", "program": "The DFT code and BoltzTraP2 26.3.1", "known_error": "In our tests on 28 metals, its plasma frequencies missed the measured ones by 13% in the median and were mostly too high, most of all in the magnets Fe and FeSn, at 1.7 and 2.6 times the measured."}, "notes": ["BoltzTraP2 interpolated the bands from 2356 irreducible k-points. The sums over the Fermi surface are at 300 K, without spin–orbit coupling. The plasma frequency is Drude's, unscreened. All electrons are taken to have one mean free path λ, which isn't calculated. Correlations that make electrons heavier are left out."], "caution": "The crystal's structure or ground state is in some doubt; see the notes after the results.", "values": {"plasma_frequency_eV": 4.88, "rms_fermi_velocity_1e5_m_per_s": 5.96, "resistivity_times_mean_free_path_1e-16_ohm_m2": 13.0, "lowest_plasma_frequency_eV": 3.47, "highest_plasma_frequency_eV": 5.54, "resistivity_times_mean_free_path_along_best_axis_1e-16_ohm_m2": 10.2, "resistivity_times_mean_free_path_along_worst_axis_1e-16_ohm_m2": 23.5}, "structure": {"cell": {"a": 4.549, "b": 13.641, "c": 3.157}, "sites": [["Sc", "2a", 0, 0, 0], ["Sc", "4i", 0, 0.3347, 0], ["Ni", "2c", 0.5, 0, 0.5], ["Ir", "4j", 0, 0.1659, 0.5]], "relaxed_in": "r²SCAN", "starting_structure": "a calculated one from the Alexandria database"}, "ground_state": {"method": "r²SCAN", "program": "dft", "energy_above_hull_meV_per_atom": 16, "magnetic_order": "none"}, "notes_on_the_results": {"notes": ["The plasma frequency is 5.54 eV along a, 5.35 along b and 3.47 along c, with a root mean square of 4.88. On their own k-mesh, these sums have 0.42 states per eV and atom at the Fermi level.", "The resistivity times λ is 10.2 × 10⁻¹⁶ Ω m² along a, 11.1 along b and 23.5 along c, with a harmonic mean of 13.0.", "The remaining notes are on the crystal's structure and ground state.", "Another structure of this formula, one built by analogy with a form of Sc₃NiPt₂, in space group P-3m1, lies 15 meV per atom below the crystal."]}, "run_times": {"this_property": ["r²SCAN single point with band energies, 4 runs (6 atoms, 432 k-points): from 12 s (bands at 140 k-points) to 20 s (bands at 320 k-points) on 4 vCPUs (AMD EPYC), summing to 66 s.", "r²SCAN single point with band energies, 4 runs (6 atoms, 432 k-points): from 8 s (bands at 342 k-points) to 13 s (bands at 1,178 k-points) on 16 vCPUs (AMD EPYC), summing to 41 s.", "BoltzTraP2, band interpolation and Boltzmann transport, 4 runs (6 atoms): from 9 s (6 bands, 860 irreducible k-points) to 49 s (5 bands, 2,356 irreducible k-points) on 4 vCPUs (AMD EPYC), summing to 80 s.", "Together these used 21 vCPU-minutes."]}}